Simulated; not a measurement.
{"formula": "MgSiAsP", "space_group": "Cc", "property": "point defect", "of": {"defect": "O on As's site"}, "method": {"name": "HSE06 supercell at one k-point, with the atoms held where r²SCAN left them after a search in PBEsol, and corrected for its size", "program": "VASP 6.6.1, with our DFT code for the band gap and the permittivities, and pydefect 0.10.1 for the correction", "known_error": "Twenty donors' levels were 0.13 eV from measured ones on average, but the eight deeper than 0.1 eV were 0.3 off and the worst 1.2."}, "notes": ["Charges from +1 to −1 were calculated, in a supercell of 48 atoms whose images lie 10.5 Å apart. There, at one mean-value k-point, away from Γ, VASP relaxed nine defect structures with PBEsol, and then, with r²SCAN, the best at each charge that the defect held. A relaxation stops, often at its first step in the second functional, once it is predicted to gain under 4 meV more in the first or 8 meV in the second, and that gain is counted. One that runs out of steps may have up to 50 meV left. The size correction (after Kumagai and Oba) uses a static permittivity of 10.4 to 10.7 by axis.", "Only the nearest neighbours are listed, so longer bonds may be left out.", "The remaining notes are on the crystal's structure and ground state.", "The gap in r²SCAN is typically 20 to 30% too narrow, by our tests."], "structure": {"cell": {"a": 8.232, "b": 8.232, "c": 6.594, "beta": 127.78}, "sites": [["Mg", "4a", 0, 0.1317, 0], ["Si", "4a", 0.0118, 0.3802, 0.4996], ["As", "4a", 0.1519, 0.1429, 0.7494], ["P", "4a", 0.1127, 0.3969, 0.2502]], "relaxed_in": "r²SCAN", "starting_structure": "a calculated one from the Open Quantum Materials Database"}, "values": {"host_band_gap_eV": 1.86, "stable_charges": [1, 0, -1], "transition_levels": [{"charges": "+1/0", "above_valence_band_eV": 0.95, "below_conduction_band_eV": 0.92}, {"charges": "0/-1", "above_valence_band_eV": 1.25, "below_conduction_band_eV": 0.62}]}, "ground_state": {"method": "r²SCAN", "program": "our DFT code", "energy_above_hull_meV_per_atom": 2, "magnetic_order": "none"}, "notes_on_the_results": {"notes": ["VASP then ran HSE06 on three of the defect's structures and on the perfect cell, with the atoms held. Those are the states that were stable in r²SCAN or might become so, and the hybrid hasn't tested any other charge. The valence-band top is the perfect cell's highest level, moved by r²SCAN's step from its k-point to the true top, and the gap of 1.9 eV is HSE06's by our DFT code.", "As the Fermi level rises through the gap, the defect's charge goes from +1 to 0, then −1. (+1/0) lies 0.95 eV above the valence-band top and 0.92 eV below the conduction-band bottom. (0/−1) lies 1.25 eV above the valence-band top and 0.62 eV below the conduction-band bottom.", "Counting from the valence-band top, the study from r²SCAN's energies, in the same gap, has (+1/0) at 0.76 eV; (0/−1) at 1.26 eV.", "At a charge of +1, it has 2 Si at 1.74 Å, where As had 2 Si at 2.35 Å and 2 Mg at 2.62 Å (of which 2 Mg are now 3.09 to 3.30 Å away), and lies 0.7 Å off the site. At a charge of 0, with one unpaired electron and 53% of the atoms' spin on one Si, it has 1 Si at 1.68 Å and 2 Mg at 2.04 to 2.08 Å, where As had 2 Si at 2.35 Å and 2 Mg at 2.62 Å (of which 1 Si is now 3.30 Å away), and lies 0.7 Å off the site. At a charge of −1, it has 1 Si at 1.66 Å and 2 Mg at 2.00 to 2.05 Å, where As had 2 Si at 2.35 Å and 2 Mg at 2.62 Å (of which 1 Si is now 3.21 Å away), and lies 0.9 Å off the site, and one Mg atom has moved 0.9 Å towards the defect's site."]}, "run_times": {"this_property": ["Our DFT code, r²SCAN single point (8 atoms, 60 k-points): 7 s on 4 vCPUs (AMD EPYC).", "Our DFT code, HSE06 single point with band energies (8 atoms, 60 k-points, bands at 4 k-points): 65 s on 16 vCPUs (AMD EPYC).", "Our DFT code, r²SCAN single point with band energies (8 atoms, 5×5×5 k-mesh, bands at 4 k-points): 13 s on 4 vCPUs (AMD EPYC).", "Our DFT code, r²SCAN DFPT Γ-point phonons, permittivity and Born charges with their ground state (8 atoms, 80 k-points, further k-points of its own for the field's response): 46 s on 16 vCPUs (AMD EPYC).", "pydefect, finite-size charge corrections, 10 runs: 1 to 3 s each on 4 vCPUs (AMD EPYC), summing to 21 s.", "Its runs, timed or not, include those on the perfect crystal, and the semilocal search for the defect's structures."]}}